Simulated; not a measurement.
{"formula": "Pd8Ag", "space_group": "I4/mmm", "property": "optical response and colour of a metal", "method": {"name": "r²SCAN", "program": "dft", "known_error": "In our tests on 21 metals, its reflectance near 633 nm missed the measured one by 4 percentage points in the median, but by 19 to 28 in copper, TiN and AuAl₂, and in an earlier test by 38 in VN."}, "notes": ["The spectrum is that of independent particles, without local fields or spin–orbit coupling. The free electrons' damping isn't calculated, but taken as 0.1 eV. The transitions between bands are smeared by 0.1 eV, and their lifetimes, which would smooth peaks and dips, are left out.", "A reflectance is a flat surface's at normal incidence, and the colour is that of its mirror reflection in daylight. They and ε are means over polarisations. The film is free-standing and has that mean ε, and the sunlight is AM1.5G. The sphere is far smaller than the wavelength, and a value for a range is a mean over photon energy.", "These are the figures of the magnetic order that is given, and can change much with that order. The plasma energy and colour can be far off if the moments are false.", "The lowest plasmon is taken as the first energy at which ε₁ rises through zero with an ε₂ under 2, or under 5 if that zero is sharp. The strongest peak of energy loss can lie far higher."], "caution": "The crystal's structure or ground state is in some doubt; see the notes after the results.", "values": {"unscreened_plasma_energy_of_free_electrons_eV": 5.76, "polarisation_of_plasmon_and_onset": "none, as they are those of the mean ε", "lowest_plasmon_eV": 7.55, "interband_onset_eV": null, "reflectance_percent": {"450 nm": 64, "550 nm": 68, "633 nm": 70, "650 nm": 71}, "permittivity_at_633_nm": {"ε1": -14, "ε2": 19}, "interband_ε2": {"0.5 eV": 82, "0.75 eV": 51, "1 eV": 41, "1.25 eV": 31, "1.5 eV": 25, "2 eV": 18, "3 eV": 9.5, "5 eV": 5.1}, "plasmonic_quality_−ε1/ε2_at_633_nm": 0.76, "colour_CIELAB": {"L*": 86, "a*": 0, "b*": 4, "C*": 4}, "sunlight_absorbed_by_an_opaque_piece_percent": 27, "daylight_through_a_10_nm_film_percent": 24, "width_of_hyperbolic_range_eV": 0.0, "absorption_of_a_small_sphere_in_water_um2_per_um3": {"400 to 700 nm": 17, "700 to 1350 nm": 3.4}, "mean_interband_ε2_from_800_to_2500_nm": 42}, "structure": {"cell": {"a": 8.336, "c": 3.933}, "sites": [["Pd", "8h", 0.3324, 0.3324, 0], ["Pd", "8i", 0.334, 0, 0], ["Ag", "2a", 0, 0, 0]], "relaxed_in": "r²SCAN", "starting_structure": "a calculated one from the Alexandria database"}, "ground_state": {"method": "r²SCAN", "program": "dft", "energy_above_hull_meV_per_atom": 13, "magnetic_order": "ferromagnetic", "kind_of_order_is_decided_in_this_method": false}, "notes_on_the_results": {"notes": ["With the transitions between bands, the lowest plasmon lies at 7.55 eV, where the mean ε₁ rises through zero and ε₂, with the free electrons' part, is 1.6. By axis, the lowest plasmons are: 7.55 eV across c and 7.54 eV along c.", "The mean ε₂ of the transitions between bands is already over 1 at 0.3 eV, the lowest energy that is looked at, so no onset is given. A clear window, in which it stays under 1 just above the plasmon, is looked for only where the plasmon lies under 5 eV.", "The absorption of a small sphere of it in water has no strong, clear peak between 0.5 and 5 eV, but rises to 103 μm² per μm³ by 5 eV. The sphere's plasmon needs ε₁ near −3.5 and a small ε₂.", "The remaining notes are on the crystal's structure and ground state.", "The magnetic order is undecided, since the lowest states are too close to rank with confidence. DFT often gives a metal weak moments that the real one lacks, so this one's may not be real."]}, "run_times": {"this_property": ["r²SCAN single point with independent-particle optics (9 atoms, 648 k-points, 168 bands, k·p interpolation between the k-points, spin-polarised): 4.9 min on 4 vCPUs (AMD EPYC)."]}}